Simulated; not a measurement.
{"formula": "Gd2Ti2O5S2", "space_group": "I4/mmm", "property": "altermagnetism and spin splitting", "method": {"name": "r²SCAN", "program": "dft", "known_error": "Its classing of a given order agreed with a second analysis for all 137 antiferromagnets in our tests, so it is as sure as the calculated order and structure."}, "notes": ["These values belong to the calculated collinear order, which may well not be the real one, and another order would have others.", "In the calculated order, spins are opposed in half of the Gd–Gd pairs at 3.80 Å and in half at 4.71 Å. The real crystal's pattern can be another.", "The remaining notes are on the crystal's structure and ground state.", "The gap in r²SCAN is typically 20 to 30% too narrow, by our tests.", "r²SCAN can choose the wrong magnetic order, or give one to a crystal that really has none."], "values": {"is_altermagnet": false, "largest_spin_moment_within_a_sphere_μB": 6.91}, "structure": {"cell": {"a": 3.795, "c": 23.057}, "sites": [["Gd", "4e", 0, 0, 0.3339], ["Ti", "4e", 0, 0, 0.0779], ["O", "2a", 0, 0, 0], ["O", "8g", 0, 0.5, 0.098], ["S", "4e", 0, 0, 0.2041]], "relaxed_in": "r²SCAN", "starting_structure": "a calculated one, made by putting other elements into a structure from the Materials Project or the Crystallography Open Database and relaxing it with the learned potential PET-OMat"}, "ground_state": {"method": "r²SCAN", "program": "dft", "energy_above_hull_meV_per_atom": 0, "magnetic_order": "antiferromagnetic"}, "notes_on_the_results": {"notes": ["It isn't an altermagnet, since a translation takes one spin's atoms to the other's, which makes the two spins' bands the same at every k-point. None of the orders that were searched is one."]}}